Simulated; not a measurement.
{"formula": "Sc2BiTe", "space_group": "Pbcm", "property": "electric field gradients and quadrupole couplings", "method": {"name": "r²SCAN+rVV10", "program": "dft", "known_error": "In our tests on 74 crystals, 83 quadrupole couplings of various elements lay typically 10% from the measured ones, and within 25% four times in five, though small ones can be far off."}, "notes": ["The gradients are for atoms at rest. Vzz is the tensor's principal value of largest size. A coupling is the size of eQVzz/h, for the isotope's tabulated quadrupole moment Q (Stone, IAEA, INDC(NDS)-0833, 2021, and for Bi arXiv:2503.19488). A site's number counts its element's sites in the structure's order. The gradients are calculated with harder PAW data than usual, which can change the gradients at elements other than Bi by about a tenth.", "Spin–orbit coupling is left out, which can move the gradients at and beside Bi and Te. In our tests it moved some heavy elements' by next to nothing, and Bi's in Bi₂Se₃ by over half."], "caution": "Some of these results are doubtful; see the notes after them.", "structure": {"cell": {"a": 8.436, "b": 7.302, "c": 6.858}, "sites": [["Sc", "4c", 0.1257, 0.25, 0], ["Sc", "4c", 0.6237, 0.25, 0], ["Bi", "4d", 0.3737, 0.0831, 0.25], ["Te", "4d", 0.1239, 0.5837, 0.25]], "relaxed_in": "r²SCAN+rVV10", "starting_structure": "a calculated one from the Open Quantum Materials Database"}, "values": {"sites": {"Sc1": {"Vzz_1e21_V_per_m2": -2.99, "asymmetry": 0.43, "isotope": "45Sc", "quadrupole_coupling_size_MHz": 15.9, "highest_NQR_line_MHz": 3.34}, "Sc2": {"Vzz_1e21_V_per_m2": -3.06, "asymmetry": 0.34, "isotope": "45Sc", "quadrupole_coupling_size_MHz": 16.3, "highest_NQR_line_MHz": 3.45}, "Bi": {"Vzz_1e21_V_per_m2": 2.43, "asymmetry": 0.65, "Vzz_axis": "along c", "isotope": "209Bi", "quadrupole_coupling_size_MHz": 24.8, "highest_NQR_line_MHz": 3.99}, "Te": {"Vzz_1e21_V_per_m2": 1.71, "asymmetry": 0.84}}}, "ground_state": {"method": "r²SCAN+rVV10", "program": "dft", "energy_above_hull_meV_per_atom": 0, "magnetic_order": "none"}, "notes_on_the_results": {"notes": ["By Löwdin's projections, Bi's p orbital along the axis of Vzz holds 1.36 electrons, and the two across it 1.35 each on average. These counts move charge from anions to cations, so they compare only between sites with like neighbours, and to about 0.03 electron. In our tests an imbalance of under 0.2 electron followed the gradient poorly.", "At Sc1, Sc2 and Te, a coarser mesh of k-points may change the gradient by up to a quarter, or by 0.04 × 10²¹ V/m² where it is small.", "Where the asymmetry is near 1, Vzz's sign and axis say little."]}, "run_times": {"this_property": ["r²SCAN+rVV10 single point with electric field gradients, 2 runs (16 atoms, 800 eV cutoff): 38 s (200 k-points) and 81 s (480 k-points) on 16 vCPUs (AMD EPYC).", "r²SCAN+rVV10 single point (16 atoms, 200 k-points): 25 s on 16 vCPUs (AMD EPYC).", "Together these used 38 vCPU-minutes."]}}